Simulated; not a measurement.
{"formula": "SrTiO3", "space_group": "Imma", "property": "surface energy and band edges", "of": {"face": "(0 1 1)", "terminations": ["O, with Ti at 1.02 Å beneath it as cut", "SrO2, with Ti at 1.09 Å beneath it as cut"]}, "method": {"name": "r²SCAN on a slab, with HSE06 for the band edges that are marked so", "program": "dft", "known_error": "In our tests on ten faces, ionisation energies were on average 0.4 eV off in HSE06 and 0.8 in r²SCAN, and up to 1.1 and 1.7 too low (MgO), and seven faces' affinities 0.3 and 0.4 eV off on average, and up to 0.9 and 1.2; the surface energy is untested."}, "notes": ["The cut breaks 30.3 Sr–O (2.64 to 2.89 Å) and 11.4 Ti–O (1.96 Å) bonds per nm², for the two new faces together.", "The slab's two sides differ, so its energy and stress are their means, and any pair of numbers is in the order of the terminations.", "The slab is bare and stoichiometric. A learned potential (PET-OMat) chose its cut and starting positions, from which r²SCAN relaxed it, with its middle held. A reconstruction may have been missed.", "The remaining notes are on the crystal's structure and ground state.", "The gap in r²SCAN is typically 20 to 30% too narrow, by our tests."], "caution": "Some of these results are doubtful; see the notes after them.", "structure": {"cell": {"a": 5.522, "b": 7.805, "c": 5.53}, "sites": [["Sr", "4e", 0, 0.25, 0.5003], ["Ti", "4a", 0, 0, 0], ["O", "4e", 0, 0.25, 0.0228], ["O", "8g", 0.25, 0.5115, 0.25]], "relaxed_in": "r²SCAN", "starting_structure": "a calculated one from the Open Quantum Materials Database", "slab": {"atoms": 100, "thickness_A": 22.6, "surface_cell": {"a": 5.52, "b": 9.57, "gamma": 90.0}}}, "values": {"mean_surface_energy_J_per_m2": 1.63, "ionisation_energy_eV": [7.46, 4.98], "electron_affinity_eV": [5.16, 2.67], "ionisation_energy_hse06_eV": [8.15, 5.72], "electron_affinity_hse06_eV": [4.76, 2.34], "mean_tensile_surface_stress_averaged_over_directions_N_per_m": -0.3, "outer_atoms_move_out_from_slab_middle_A": [{"O": -0.14}, {"O": -0.04, "Sr": -0.05}]}, "measured": ["Measured on SrTiO3 (Pm-3m): electron affinity 3.9 eV.", "Measured on SrTiO3 (perovskite, Pm-3m): electron affinity 4.1 eV (single crystal).", "Measured on SrTiO3 (perovskite, Pm-3m): electron affinity 4.1 eV.", "Measured on SrTiO3 (cubic perovskite, Pm-3m): ionisation energy 7.5 eV ((001) face, photoelectron spectroscopy)."], "ground_state": {"method": "r²SCAN", "program": "dft", "energy_above_hull_meV_per_atom": 0, "magnetic_order": "none"}, "notes_on_the_results": {"notes": ["Relaxing forms new Ti–O bonds of 1.82 Å in place of severed ones, and doubles the face's cell.", "It moves O atoms by up to 2.7 Å, so the values are of a face that has rearranged, and may no longer end as it was cut.", "Another cut of this face gives 1.66 J/m², as the mean of its two sides.", "The remaining notes are on the crystal's structure and ground state.", "The crystal's relaxation began in space group Pnma with 20 atoms in the primitive cell, and ended within 0.03 Å of the higher symmetry of space group Imma."]}, "run_times": {"this_property": ["The learned potential PET-OMat, first guess at the structure, which DFT may not use (10 atoms): 10 s on 4 vCPUs (AMD EPYC).", "The learned potential PET-OMat, screening and relaxations of candidate slabs, 4 runs (at most 128 atoms): from 66 s (1 face) to 11 min (12 faces) on 16 vCPUs (AMD EPYC), summing to 15 min.", "r²SCAN relaxation in a fixed cell, 8 runs (cell with vacuum): from 23 s (50 atoms, 9 k-points, 7 steps) to 3.9 min (100 atoms, 6 k-points, 15 steps) on 16 vCPUs, summing to 8.8 min.", "r²SCAN single point, 12 runs (cell with vacuum): from 21 s (30 atoms, 16 k-points) to 2.2 min (100 atoms, 12 k-points) on 16 vCPUs (Intel Xeon), summing to 10 min.", "r²SCAN single point, 7 runs: from 4 s (10 atoms, 108 k-points) to 60 s (30 atoms, 9 k-points, cell with vacuum) on 4 vCPUs, summing to 3.1 min.", "r²SCAN single point with band energies, 4 runs (cell with vacuum): from 67 s (50 atoms, 16 k-points, bands at 24 k-points) to 4.7 min (100 atoms, 12 k-points, bands at 22 k-points) on 16 vCPUs (Intel Xeon), summing to 9.9 min.", "r²SCAN single point with band energies (10 atoms, 4×4×4 k-mesh, bands at 1 k-point): 7 s on 4 vCPUs (Intel Xeon).", "HSE06 single point with band energies (10 atoms, 4×4×4 k-mesh, bands at 4 k-points): 13 s on 16 vCPUs (AMD EPYC).", "HSE06 single point, 4 runs (cell with vacuum): from 41 s (30 atoms, 9 k-points) to 2.9 min (60 atoms, 6 k-points) on 16 vCPUs (Intel Xeon), summing to 6.7 min.", "Together these used 14 vCPU-hours.", "These runs were for 4 cuts of its faces together."]}}